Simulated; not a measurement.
{"material": "amorphous Si₀.₆Ge₀.₄O₂ on monolayer MoSe₂", "family": "amorphous insulators on monolayer channels", "design": {"channel": "MoSe2", "host": "Si", "guest": "Ge", "share": 0.4, "nitrogen": 0}, "what": "band alignment of amorphous Si₀.₆Ge₀.₄O₂ and monolayer MoSe₂, as the mean of 5 stacks", "method": "A stack is periodic, with one perfect trigonal prismatic sheet of 12 formula units between the two faces of a film of the insulator. The film was melted and quenched alone by the learned potential PET-MAD, with every mass set to 25 u, and four hydrogens on each face, which extra anions balance (two H₂O in an oxide). Restraints kept it within 21 Å, the anions apart, and each hydrogen on an anion near its face. That potential, with D3's dispersion, laid the sheet on the film and set the stack's height. Then r²SCAN+rVV10 relaxed its atoms for up to about eight steps at Γ, and r²SCAN at one other k-point lined up the sheet and the film's middle by the potentials at their atoms. The insulator's edges are medians over 6 cells of the glass alone, which PET-MAD quenched and r²SCAN relaxed. They are from PBE0 with 1/ε∞ of exact exchange, in one snapshot of PET-MAD's zero-point and 300 K vibrations. The sheet is cut from the 2H crystal, as r²SCAN+rVV10 relaxes that. Its edges are the free sheet's in HSE06, each moved as spin–orbit coupling moves r²SCAN's. The code is our DFT code, but for the crystal, the spin–orbit shifts and the glass's ε∞, which are VASP's. VASP is version 6.6.1, in our patched build r9 for the channel, and its unpatched build for the permittivity. Stacks and cells of the glass are tested by their structures, with limits of our own, and those that fail are left out of the means. A stack fails if its film flew apart in the melt, if its film is polarised, if it holds a molecule of N₂, or if it partly crystallised. A cell of the glass fails for either of the last two reasons, and also counts as partly crystallised if neighbouring cations' bond-order vectors q₆ overlap by over 0.5 on average. One with a bond between two anions is also run in r²SCAN on 2×2×2 k-points, and fails unless it has a gap of at least 0.5 eV there. Any that fail several tests are counted under only one. The method's own check against measurements was made without these tests. A film counts as polarised if its ions' formal charges, such as −2 for O, add up to a dipole of over 15 e Å, or if its potential varies by over 1 eV with depth. That potential is r²SCAN's at the atoms, less the bulk glass's, averaged over each of six layers 3 Å deep, and without the part that the two surfaces share in the median of this design's films. The optical permittivity is from r²SCAN in VASP.", "check_against_measurements": {"summary": "This method failed its check, against 20 barriers for holes by photoemission on MoS₂ and WS₂ of one or more layers. A change of insulator was 1.31 eV off (root mean square), where 0.5 was allowed and predicting no change gives 1.28. The values were 1.0 eV off, and the worst, one each of TiO₂ and ZnO, 2.5 eV. Three changes of channel on silica were 0.95 eV off, against 0.57. Six conduction edges by internal photoemission were from 0.4 eV too low to 1.4 eV too high. These figures are from before hydrogen was tethered to the anions in the melt. The channel's gap, which the barrier for electrons subtracts, is unchecked, as are the density, the permittivity and the bonds.", "properties": {}}, "caveats": ["A stack has a gap if r²SCAN gives it over 0.3 eV at its one k-point. The others are averaged in, and the mean is unsound if they are the majority.", "By our own rule, a cell is partly crystallised if its cations' strongest Bragg peak is over half a perfect crystal's. Glassy ones have 0.15 to 0.4 of it, and some lie between.", "The hybrid's gaps of these glasses can miss those of real films by about 2 eV either way. Silica's is 9.9 eV against a measured 8.9 (Afanas'ev and Stesmans, 2000).", "The quick quench leaves defects in some films, such as molecules of water, or silicon with under four anions."], "caution": "Some of these results are doubtful; see the notes after them.", "percent_of_stacks_with_a_gap": 100.0, "channel_gap_ev": 1.799, "values": {"electron_barrier_ev": 1.373, "hole_barrier_ev": 5.37, "insulator_gap_ev": 8.542, "density_g_cm3": 2.782, "optical_permittivity": 2.26}, "standard_errors_of_sampling": {"electron_barrier_ev": 0.212, "hole_barrier_ev": 0.139, "insulator_gap_ev": 0.174, "density_g_cm3": 0.045, "optical_permittivity": 0.024}, "standard_deviation_between_stacks_ev": 0.269, "with_the_glass_edges_from": {"r2scan": {"electron_barrier_ev": 0.132, "hole_barrier_ev": 2.943}, "hse06": {"electron_barrier_ev": 0.468, "hole_barrier_ev": 3.823}, "dielectric_dependent_pbe0_at_rest": {"electron_barrier_ev": 1.557, "hole_barrier_ev": 5.536}}, "tests_of_the_structures": {"stacks": {"calculated": 16, "passed": 5, "polarised": 11}, "cells_of_the_glass": {"calculated": 6, "passed": 6}}, "estimate_for_four_sheets": {"how": "No such stack was calculated. Four free sheets' edges are placed by the potentials at their outermost sheet's atoms, in the monolayer's line-up. They are from a 6×6 k-mesh, which can widen the gap by about 0.1 eV.", "electron_barrier_ev": 1.412, "hole_barrier_ev": 5.591, "channel_gap_ev": 1.539}, "definitions": "The barrier for holes is the channel's valence edge less the insulator's, and that for electrons is the insulator's conduction edge less the channel's. By our own rule, the glass's valence edge passes over one filled level for every 20 anions, which in oxides usually puts it 0.2 to 0.7 eV under the highest, and with nitrogen can put it further. Its conduction edge passes over up to as many empty levels that are spread over fewer than ten atoms.", "notes_on_the_results": {"caveats": ["The barriers rest on the dipoles of the film's faces, which the potential and the assumed amount of hydrogen set, and the standard errors leave that out. The potential feels no long-range field, and nothing keeps a film unpolarised. So a stack's barriers are for the film's middle, between faces whose own can differ by up to 1 eV in the stacks that count. An insulator that is grown on a sheet may meet it quite differently, and its screening of the sheet's gap isn't included."]}, "run_times": ["r²SCAN and HSE06 on the channel in our DFT code, 2 runs (3 to 12 atoms): 10 to 58 s each on 16 vCPUs (AMD EPYC).", "melt, quench and vibrations of the glass with PET-MAD, 6 runs (114 atoms): 1,279 to 2,424 s each on 4 vCPUs (AMD EPYC, Intel Xeon).", "r²SCAN relaxation of the glass in our DFT code, 6 runs (114 atoms): 92 to 279 s each on 16 vCPUs (AMD EPYC, Intel Xeon).", "levels of the glass in our DFT code, once with HSE06 and twice with dielectric-dependent PBE0, 6 runs (114 atoms): 265 to 495 s each on 16 vCPUs (AMD EPYC, Intel Xeon).", "melt and quench of the film with PET-MAD, 16 runs (147 atoms): 1,094 to 2,030 s each on 4 vCPUs (AMD EPYC, Intel Xeon).", "relaxation of the sheet on the film with PET-MAD and D3, 16 runs (183 atoms): 310 to 762 s each on 4 vCPUs (AMD EPYC, Intel Xeon).", "r²SCAN+rVV10 relaxation of the stack in our DFT code, 16 runs (183 atoms): 74 to 275 s each on 16 vCPUs (AMD EPYC)."]}